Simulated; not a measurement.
{"formula": "RbPaBr5", "space_group": "C2/c", "property": "magnetic ground state among collinear orders", "method": {"name": "r²SCAN+rVV10", "program": "dft", "known_error": "On compounds of Ce, Yb and the actinides in our tests, it told rightly whether a magnet has a net moment or is an antiferromagnet in 29 of 41, and gave moments to 30 of 43 that have no magnetic order. Its competing phases and elements may have used any of our builds. Put on one zero, their energies agreed within 0.13 meV per atom in nine of ten, but about one magnetic run in fifty ended in another state."}, "notes": ["The moments are spins alone, and a site's is that within a sphere whose radius is about 0.4 of its atom's shortest bond.", "The values with spin–orbit coupling rest on a further run, with no atom moved and the spins started along c. All the others leave it out.", "Few compounds of Pa have been made, so a missing competing phase is likelier than usual.", "A partly filled 5f shell has several states in r²SCAN, and a calculation can end in one that is up to 0.1 eV per atom above the lowest, with another gap and another ranking of the magnetic orders.", "The moments on protactinium are the spins alone, without the orbital moment, which opposes the spin and is usually as large or larger. The real moments on protactinium, and their order, may be quite different, or they may vanish.", "r²SCAN puts the filled 5f levels of protactinium too high and the empty ones too low, so the real gap may be much wider than r²SCAN's, as it was by 1.5 to 2 eV in our tests of three dioxides.", "With spin–orbit coupling a gap in r²SCAN+rVV10 is usually too narrow, so it needn't be nearer the real one than the gap without."], "caution": "Some of these results are doubtful; see the notes after them.", "structure": {"cell": {"a": 12.444, "b": 7.704, "c": 11.69, "beta": 114.33}, "sites": [["Rb", "4e", 0, 0.5031, 0.25], ["Pa", "4a", 0, 0, 0], ["Br", "4e", 0, 0.0378, 0.25], ["Br", "8f", 0.1207, 0.3113, 0.04], ["Br", "8f", 0.2042, 0.1827, 0.6203]], "relaxed_in": "r²SCAN+rVV10", "starting_structure": "a calculated one from the Alexandria database"}, "values": {"magnetic_order": "antiferromagnetic", "kind_of_order_is_decided_in_this_method": false, "net_moment_μB_per_formula_unit": 0.0, "site_moments_μB": {"Pa": [0.96, -0.96]}, "with_spin_orbit": {"sizes_of_spin_moments_μB": {"Pa": 0.89}}, "without_it_on_the_same_k_points": {"sizes_of_spin_moments_μB": {"Pa": 0.96}}, "list_of_orders": [{"order": "the ground state's order (spins opposed in all of the Pa–Pa pairs at 5.84 Å and none at 7.32 Å)", "energy_meV_per_magnetic_atom": -0.5}, {"order": "spins opposed in all of the Pa–Pa pairs at 5.84 Å and all at 7.32 Å", "energy_meV_per_magnetic_atom": -0.5}, {"order": "spins opposed in half of the Pa–Pa pairs at 5.84 Å and none at 7.32 Å", "energy_meV_per_magnetic_atom": -0.3}, {"order": "spins opposed in half of the Pa–Pa pairs at 5.84 Å and half at 7.32 Å", "energy_meV_per_magnetic_atom": -0.2}, {"order": "parallel spins", "energy_meV_per_magnetic_atom": 0}]}, "ground_state": {"method": "r²SCAN+rVV10", "program": "dft", "energy_above_hull_meV_per_atom": 59}, "notes_on_the_results": {"notes": ["By their coarse meshes of k-points, the list's energies can be several meV off.", "The lowest orders that were compared lie within 1 meV per magnetic atom of each other, so in this method the crystal would order only below about 10 K, if at all, unless other pairs of spins couple more strongly.", "The crystal's relaxation moved far from the starting structure.", "The magnetic order is undecided, since the lowest states are too close to rank with confidence. One of them has a net moment of 1.0 μB per formula unit, and the values are for another. Spins are opposed in all of the Pa–Pa pairs at 5.84 Å and in none at 7.32 Å. The spins form alternating (001) layers, 5.3 Å apart. The pairs that Br bridges at over 140° are Pa–Br–Pa at 5.84 Å (169°), all opposed.", "This is the lowest state found from 13 collinear starts. The list's distances and energies, per Pa, are from rougher runs with fewer k-points, on the structure relaxed from parallel spins. With the full k-points, and relaxed only where that promised a gain, this state lies 0.5 meV per Pa below parallel spins. Relaxing this order promised next to no gain, so its structure is the one to which the parallel start relaxed. The gap depends on the order: in r²SCAN+rVV10 and on the same k-points, another state, with a net moment of 1.0 μB per formula unit, has a gap that is 0.11 eV narrower. The list leaves out further states, from −0.2 up."]}}